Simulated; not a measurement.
{"formula": "La2Pt6Si", "space_group": "P-3m1", "property": "Bader charges", "method": {"name": "r²SCAN, with Bader's analysis of the density", "program": "our DFT code", "known_error": "In our tests on over 100 crystals, our DFT code's and VASP's mean charges of an element differed by 0.01 e in the median, and by about 0.3 e at most, in perchlorates, where our DFT code's match a calculation with all the electrons."}, "notes": ["A Bader charge is not an oxidation state: in a salt it's usually smaller, and in an alloy it also counts how the atoms share the space.", "Our own script averages the atoms' charges, and gives any maximum of the density on a bond between two like atoms of a non-metal or metalloid to those atoms.", "Electrons between the atoms, as in an electride, count as an atom's unless the density has a maximum there.", "The values leave out spin–orbit coupling."], "structure": {"cell": {"a": 5.733, "c": 5.928}, "sites": [["La", "2d", "1/3", "2/3", 0.1714], ["Pt", "6i", 0.1695, 0.8305, 0.6981], ["Si", "1a", 0, 0, 0]], "relaxed_in": "r²SCAN", "starting_structure": "a calculated one from the Open Quantum Materials Database"}, "values": {"mean_charges_e": {"La": 1.67, "Pt": -0.77, "Si": 1.31}, "mean_basin_volumes_Å3": {"La": 18.4, "Pt": 20.4, "Si": 9.4}}, "ground_state": {"method": "r²SCAN", "program": "our DFT code", "energy_above_hull_meV_per_atom": 42, "magnetic_order": "none"}, "run_times": {"this_property": ["Our DFT code, r²SCAN single point with Bader charges (9 atoms, 675 k-points): 31 s on 4 vCPUs (AMD EPYC)."]}}